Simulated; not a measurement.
{"formula": "NaBaNbSe4", "space_group": "P2_1/m", "property": "electric field gradients and quadrupole couplings", "method": {"name": "r²SCAN+rVV10", "program": "dft", "known_error": "In our tests on 74 crystals, 83 quadrupole couplings of various elements lay typically 10% from the measured ones, and within 25% four times in five, though small ones can be far off."}, "notes": ["The gradients are for atoms at rest. Vzz is the tensor's principal value of largest size. A coupling is the size of eQVzz/h, for the isotope's tabulated quadrupole moment Q (Stone, IAEA, INDC(NDS)-0833, 2021). A site's number counts its element's sites in the structure's order.", "The remaining notes are on the crystal's structure and ground state.", "The gap in r²SCAN+rVV10 is typically 20 to 30% too narrow, by our tests."], "caution": "Some of these results are doubtful; see the notes after them.", "values": {"sites": {"Na": {"Vzz_1e21_V_per_m2": 0.4, "asymmetry": 0.07, "Vzz_axis": "along b", "isotope": "23Na", "quadrupole_coupling_size_MHz": 1.01, "highest_NQR_line_MHz": 0.506}, "Ba": {"Vzz_1e21_V_per_m2": -4.94, "asymmetry": 0.34, "isotope": "137Ba", "quadrupole_coupling_size_MHz": 28.2, "highest_NQR_line_MHz": 14.4}, "Nb": {"Vzz_1e21_V_per_m2": 3.6, "asymmetry": 1.0, "isotope": "93Nb", "quadrupole_coupling_size_MHz": 27.8, "highest_NQR_line_MHz": 4.24}, "Se1": {"Vzz_1e21_V_per_m2": 2.06, "asymmetry": 0.57}, "Se2": {"Vzz_1e21_V_per_m2": -1.77, "asymmetry": 0.41}, "Se3": {"Vzz_1e21_V_per_m2": 1.82, "asymmetry": 0.96}}}, "structure": {"cell": {"a": 7.041, "b": 7.104, "c": 8.801, "beta": 107.75}, "sites": [["Na", "2e", 0.232, 0.25, 0.0526], ["Ba", "2e", 0.2585, 0.25, 0.5643], ["Nb", "2e", 0.7769, 0.25, 0.1854], ["Se", "2e", 0.5855, 0.25, 0.3711], ["Se", "2e", 0.5856, 0.25, 0.9128], ["Se", "4f", -0.0047, 0.0102, 0.7558]], "relaxed_in": "r²SCAN+rVV10", "starting_structure": "a calculated one from the Alexandria database"}, "ground_state": {"method": "r²SCAN+rVV10", "program": "dft", "energy_above_hull_meV_per_atom": 17, "magnetic_order": "none"}, "notes_on_the_results": {"notes": ["Where the asymmetry is near 1, Vzz's sign and axis say little."]}, "run_times": {"this_property": ["r²SCAN+rVV10 single point with electric field gradients (14 atoms, 96 k-points): 9 s on 16 vCPUs (AMD EPYC)."]}}